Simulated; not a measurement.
{"formula": "Cs3Y2PuSe6", "space_group": "C2/m", "property": "magnetic ordering temperature, exchange couplings and magnons", "method": {"name": "r²SCAN+rVV10 fit to collinear orders' energies, with a classical Monte Carlo", "program": "The DFT code and UppASD 6.0.2", "known_error": "Our tests had too few crystals with such spins to give its error."}, "notes": ["These values belong to the calculated collinear order, which may well not be the real one, and another order would have others.", "The couplings are from the energies of collinear orders, with the relaxed crystal held. 10 runs were made, in cells of up to 24 atoms. The k-meshes have 12 to 18 points.", "The Curie–Weiss temperature is much rougher than an ordering temperature, and can have the wrong sign where couplings compete.", "With the same couplings, quantum spins S would have mean-field and Curie–Weiss temperatures (S + 1)/S times as large as these classical ones.", "The remaining notes are on the crystal's structure and ground state.", "A partly filled 5f shell has several states in r²SCAN, and a calculation can end in one that is up to 0.1 eV per atom above the lowest, with another gap and another ranking of the magnetic orders.", "r²SCAN puts the filled 5f levels of plutonium too high and the empty ones too low, so the real gap may be much wider than r²SCAN's.", "With spin–orbit coupling a gap in r²SCAN+rVV10 is usually too narrow, so it needn't be nearer the real one than the gap without.", "r²SCAN+rVV10 can choose the wrong magnetic order, or give one to a crystal that really has none."], "caution": "Some of these results are doubtful; see the notes after them.", "values": {"curie_temperature_K": null}, "structure": {"cell": {"a": 7.355, "b": 12.8, "c": 8.66, "beta": 106.53}, "sites": [["Cs", "2a", 0, 0, 0], ["Cs", "4g", 0, 0.3341, 0], ["Y", "4h", 0, 0.1667, 0.5], ["Pu", "2d", 0, 0.5, 0.5], ["Se", "4i", 0.2239, 0, 0.6872], ["Se", "8j", 0.2313, 0.3304, 0.6874]], "relaxed_in": "r²SCAN+rVV10", "starting_structure": "a calculated one from the Alexandria database"}, "ground_state": {"method": "r²SCAN+rVV10", "program": "dft", "energy_above_hull_meV_per_atom": 2, "magnetic_order": "ferromagnetic", "kind_of_order_is_decided_in_this_method": false}, "notes_on_the_results": {"notes": ["The fit is too poor for any of the figures below to be given as a value. Such a misfit comes from couplings of more than two spins, from orbitals that are filled differently in different orders, or from longer couplings than could be fitted.", "They are fitted to E = −Σ J e·e over pairs of unit vectors, so a positive J favours parallel spins. There are 3 couplings, out to 8.7 Å, which take in those of longer bonds. Of the couplings, 2 are too small to tell from none, and taken as none. The fit misses the energies by 0.04 meV per spin, where those energies span 0.17 meV per spin. The spins are Pu 5.0 μB, by the orders' net moments. Spin–orbit coupling is left out, and the functional describes the f moments of Pu badly, so what follows may be far from the truth.", "The chief couplings in meV, each with the first atom's number of such neighbours: Pu–Pu −0.03 (4 at 7.38 Å).", "All of one atom's couplings add up to: Pu −0.10 meV.", "Cooled in UppASD, the model ends in a spiral or canted state, 0.10 meV per spin below this order. In that state the Pu–Pu pairs at 7.38 Å that are parallel in this order have a mean cosine of −1.00.", "In a classical Monte Carlo (UppASD) the cooled state orders at 0.17 K, against 0.40 K in mean field. That state isn't the collinear order that was calculated. In one direction its order has next to no stiffness, since its layers or chains are hardly coupled or since couplings cancel, and a lone layer or chain of such spins never quite orders. So the Monte Carlo's figure is only an estimate: the temperature at which the order spreads across the finite sample that was simulated, or across one of its layers. Whether and where the real crystal orders would depend on its anisotropy and on quantum fluctuations, which are left out. The Curie–Weiss temperature is −0.40 K for these classical spins.", "The remaining notes are on the crystal's structure and ground state.", "The ground state's moments on plutonium are the spins alone, without the orbital moments that spin–orbit coupling brings. The real moments on plutonium, and their order, may be quite different, or they may vanish.", "The magnetic order is undecided, since the lowest states are too close to rank with confidence."]}, "run_times": {"this_property": ["r²SCAN+rVV10 single point, 10 runs (24 atoms, spin-polarised): from 48 s (12 k-points) to 13 min (18 k-points) on 16 vCPUs (Intel Xeon), summing to 46 min.", "UppASD, classical Heisenberg Monte Carlo temperature scan with the model's ground state (1 spin and 2 couplings per cell, supercells of some thousands of spins): 40 s on 16 vCPUs (Intel Xeon).", "Together these used 12 vCPU-hours."]}}